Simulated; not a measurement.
{"formula": "Ba2Mg5Zn12", "space_group": "R-3m", "property": "optical response and colour of a metal", "method": {"name": "r²SCAN", "program": "dft", "known_error": "In our tests on 21 metals, its reflectance near 633 nm missed the measured one by 4 percentage points in the median, but by 19 to 28 in copper, TiN and AuAl₂, and in an earlier test by 38 in VN."}, "notes": ["The spectrum is that of independent particles, without local fields or spin–orbit coupling. The free electrons' damping isn't calculated, but taken as 0.1 eV. The transitions between bands are smeared by 0.1 eV, and their lifetimes, which would smooth peaks and dips, are left out.", "A reflectance is a flat surface's at normal incidence, and the colour is that of its mirror reflection in daylight. They and ε are means over polarisations. The film is free-standing and has that mean ε, and the sunlight is AM1.5G. The sphere is far smaller than the wavelength, and a value for a range is a mean over photon energy.", "The lowest plasmon is taken as the first energy at which ε₁ rises through zero with an ε₂ under 2, or under 5 if that zero is sharp. The strongest peak of energy loss can lie far higher. Over 8 eV ε₁ often grazes zero, so the plasmon can be many eV wide, and another zero could have counted. Its energy hasn't been tested against measurement."], "values": {"unscreened_plasma_energy_of_free_electrons_eV": 3.33, "least_unscreened_plasma_energy_over_polarisations_eV": 3.14, "polarisation_of_plasmon_and_onset": "none, as they are those of the mean ε", "lowest_plasmon_eV": 10.87, "interband_onset_eV": null, "reflectance_percent": {"450 nm": 69, "550 nm": 71, "633 nm": 72, "650 nm": 72}, "permittivity_at_633_nm": {"ε1": -18, "ε2": 21}, "interband_ε2": {"0.5 eV": 141, "0.75 eV": 91, "1 eV": 67, "1.25 eV": 47, "1.5 eV": 38, "2 eV": 20, "3 eV": 11, "5 eV": 3.0}, "plasmonic_quality_−ε1/ε2_at_633_nm": 0.83, "colour_CIELAB": {"L*": 88, "a*": 0, "b*": 2, "C*": 2}, "sunlight_absorbed_by_an_opaque_piece_percent": 26, "daylight_through_a_10_nm_film_percent": 21, "width_of_hyperbolic_range_eV": 0.0, "absorption_of_a_small_sphere_in_water_um2_per_um3": {"400 to 700 nm": 13, "700 to 1350 nm": 2.8}, "mean_interband_ε2_from_800_to_2500_nm": 71}, "structure": {"cell": {"a": 9.552, "c": 14.279}, "sites": [["Ba", "6c", 0, 0, 0.3444], ["Mg", "6c", 0, 0, 0.0994], ["Mg", "9d", 0.5, 0, 0.5], ["Zn", "18f", 0.2757, 0, 0], ["Zn", "18h", 0.1621, 0.8379, 0.4948]], "relaxed_in": "r²SCAN", "starting_structure": "a calculated one from the Alexandria database"}, "ground_state": {"method": "r²SCAN", "program": "dft", "energy_above_hull_meV_per_atom": 77, "magnetic_order": "none"}, "notes_on_the_results": {"notes": ["The free electrons' plasma energy is 3.33 eV (3.4 across c and 3.1 along c). With the transitions between bands, the lowest plasmon lies at 10.87 eV, where the mean ε₁ rises through zero and ε₂, with the free electrons' part, is 0.53.", "The mean ε₂ of the transitions between bands is already over 1 at 0.3 eV, the lowest energy that is looked at, so no onset is given. A clear window, in which it stays under 1 just above the plasmon, is looked for only where the plasmon lies under 5 eV.", "At 633 nm, by axis, ε is −13 + 19i across c and −28 + 26i along c. Depending on the polarisation, it reflects 68% across c and 79% along c, a contrast of 11 points.", "The absorption of a small sphere of it in water has no strong, clear peak between 0.5 and 5 eV, but rises to 160 μm² per μm³ by 5 eV. The sphere's plasmon needs ε₁ near −3.5 and a small ε₂.", "From 0.3 eV, the lowest energy that is looked at, to 0.51 eV, ε₁ is negative for one polarisation and positive for another. But to count as hyperbolic it has to be larger in size than ε₂ in both, and no such range is 0.05 eV wide. Within that stretch it comes nearest at 0.37 eV, where ε is −61 + 207i across c and 24 + 180i along c."]}, "run_times": {"this_property": ["r²SCAN single point with independent-particle optics (19 atoms, 175 k-points, 226 bands, k·p interpolation between the k-points): 3.1 min on 4 vCPUs (Intel Xeon)."]}}